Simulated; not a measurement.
{"formula": "Ca2Rh4GaGe3", "space_group": "P-4m2", "property": "relaxed structure and formation energy", "method": {"name": "r²SCAN", "program": "dft", "known_error": "On alloys and other crystals with few anions or none in our tests, it missed measured formation enthalpies by 0.05 eV per atom and volumes by 1.5% on average. Its competing phases and elements may have used any of our builds. Put on one zero, their energies agreed within 0.13 meV per atom in nine of ten, but about one magnetic run in fifty ended in another state."}, "notes": ["A learned potential took the relaxation's first steps, and DFT finished it. No distortion of lower symmetry was looked for, except any that an order of spins or orbitals brings, so the crystal may be unstable against one.", "The hull is built from a list of measured and predicted phases of these elements, in the same method. Most of those were relaxed by a learned potential and then loosely by DFT, which in a few left the potential's cell as it was.", "In our tests the cohesive energies of 22 transition metals missed by 0.4 eV per atom on average, and a compound carries its elements' errors in proportion.", "The states at the Fermi level are averaged over about 0.1 eV.", "A label such as Rh1 counts that element's sites, in the structure's order.", "The formation energy is relative to fcc Ca, fcc Rh, α-Ga and diamond Ge.", "Our list of phases has no other structure of this formula, so none was compared."], "values": {"formation_energy_eV_per_atom": -0.81, "energy_above_hull_meV_per_atom": 38, "cohesive_energy_eV_per_atom": 4.85, "band_gap_eV": 0.0, "states_at_fermi_level_per_eV_per_atom": 0.43, "unenhanced_sommerfeld_coefficient_mJ_per_K2_per_mol_of_atoms": 1.01, "density_g_per_cm3": 7.27, "volume_Å3_per_atom": 17.79, "magnetic_order": "none", "dimensions_of_bonding": 3, "is_polar": false, "nearest_neighbours_Å": {"Rh–Ge": 2.45, "Rh–Ga": 2.49, "Ca–Rh": 3.2}, "neighbours": {"Ca": "8 Rh (4 at 3.20 and 4 at 3.28 Å), 6 Ge (4 at 3.21 and 2 at 3.30 Å) and 2 Ga at 3.30 Å [1 more Ge at 3.81 Å]", "Rh1 and Rh2": "4 Ge at 2.46 Å, 4 Rh at 2.96 Å and 4 Ca at 3.28 Å", "Rh3": "3 Ge (1 at 2.45 and 2 at 2.49 Å), 2 Ga at 2.49 Å and 4 Ca at 3.20 Å", "Ga": "4 Rh at 2.49 Å, 4 Ge at 2.96 Å and 4 Ca at 3.30 Å [distorted cuboctahedron]", "Ge1": "4 Rh at 2.49 Å, 4 Ga at 2.96 Å and 4 Ca at 3.30 Å [distorted cuboctahedron]", "Ge2": "5 Rh (1 at 2.45 and 4 at 2.46 Å) and 4 Ca at 3.21 Å [1 more Ca at 3.81 Å]"}, "shortest_distances_of_other_pairs_Å": {"Ge–Ge": 3.92}, "lowest_mixture_of_other_formulas": [{"formula": "CaRh2Ge2", "space_group": "I4/mmm", "share_of_atoms": 0.5, "formation_energy_eV_per_atom": -0.867, "structure_is_from": "the Materials Project"}, {"formula": "CaRh2GaGe", "space_group": "I4mm", "share_of_atoms": 0.5, "formation_energy_eV_per_atom": -0.83, "structure_is_from": "OQMD"}], "energy_above_that_mixture_meV_per_atom": 38}, "structure": {"cell": {"a": 4.184, "c": 10.16}, "sites": [["Ca", "2g", 0, 0.5, 0.2487], ["Rh", "1a", 0, 0, 0], ["Rh", "1b", 0.5, 0.5, 0], ["Rh", "2g", 0, 0.5, 0.6321], ["Ga", "1c", 0.5, 0.5, 0.5], ["Ge", "1d", 0, 0, 0.5], ["Ge", "2g", 0, 0.5, 0.8733]], "relaxed_in": "r²SCAN", "before_relaxation": {"source": "a calculated one from the Alexandria database", "space_group": "P-4m2", "cell": {"a": 4.229, "c": 10.213}, "sites": [["Ca", "2g", 0, 0.5, 0.2478], ["Rh", "1a", 0, 0, 0], ["Rh", "1b", 0.5, 0.5, 0], ["Rh", "2g", 0, 0.5, 0.6326], ["Ga", "1c", 0.5, 0.5, 0.5], ["Ge", "1d", 0, 0, 0.5], ["Ge", "2g", 0, 0.5, 0.8733]]}}, "notes_on_the_results": {"notes": ["No lower state came from starting with parallel or opposed spins."]}, "run_times": {"relaxation_and_ground_state": ["The learned potential PET-MAD, first guess at the structure, which DFT may not use (10 atoms): 14 s on 4 vCPUs (AMD EPYC).", "r²SCAN single point, 8 runs (10 atoms): from 12 s (216 k-points, light settings) to 31 s (486 k-points) on 4 vCPUs (AMD EPYC), summing to 2.8 min.", "r²SCAN single point, 4 runs (20 atoms, spin-polarised, light settings): from 18 s (98 k-points) to 31 s (108 k-points) on 16 vCPUs (AMD EPYC), summing to 98 s.", "r²SCAN relaxation, 2 runs (10 atoms, 5 steps): 12 s (256 k-points) and 13 s (486 k-points) on 16 vCPUs (AMD EPYC).", "r²SCAN single point with band energies (10 atoms, 256 k-points, bands at 126 k-points): 10 s on 16 vCPUs (AMD EPYC).", "Together these used 48 vCPU-minutes."]}}